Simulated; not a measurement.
{"formula": "BeAl2O4", "space_group": "Pnma", "property": "the elastic constants, and the bulk, shear and Young's moduli", "method": {"name": "small strains, starting from the crystal as relaxed in r²SCAN", "program": "VASP 6.6.1", "run_in": "r²SCAN", "as_run": ["VASP strained the relaxed crystal, in r²SCAN."], "in_general": "The cell is strained slightly along each independent direction, its atoms are relaxed, and the elastic constants are read from the stresses, in the ground state's own method and magnetic order. The moduli are Hill's means for a dense polycrystal at 0 K. They say how a perfect crystal gives at first, and nothing of when it yields or breaks. Our DFT code, VASP or ABINIT gives the forces and stresses, and our own scripts fit the constants to them. Outside our DFT code they also relax the atoms, and they correct VASP's stress for its cutoff."}, "notes": ["VASP strained the relaxed crystal, in r²SCAN."], "values": {"bulk_modulus_in_GPa": 237, "shear_modulus_in_GPa": 165, "Young's_modulus_in_GPa": 402}, "structure": {"cell": {"a": 9.399, "b": 5.47, "c": 4.422}, "sites": [["Be", "4c", 0.0928, 0.25, 0.4336], ["Al", "4a", 0, 0, 0], ["Al", "4c", 0.2725, 0.25, 0.995], ["O", "4c", 0.0903, 0.25, 0.787], ["O", "4c", 0.4331, 0.25, 0.2415], ["O", "8d", 0.1633, 0.0155, 0.2565]], "relaxed_in": "r²SCAN", "starting_structure": "a measured one from the Crystallography Open Database"}, "notes_on_the_results": {"notes": ["Elastic constants in GPa (atoms relaxed under strains of about 1%, x along a and y in the plane of a and b): C₁₁ = 449, C₁₂ = 126, C₁₃ = 110, C₂₂ = 477, C₂₃ = 104, C₃₃ = 534, C₄₄ = 150, C₅₅ = 157, C₆₆ = 150.", "A polycrystal, by Hill's mean: bulk modulus 237 GPa, shear modulus 165 GPa, Young's modulus 402 GPa, Poisson's ratio 0.22."]}, "run_times": {"this_calculation": ["The learned potential PET-OMat, finite-difference Hessian to precondition DFT's relaxation, 6 runs (28 atoms): 10 to 12 s each on 4 vCPUs (AMD EPYC), summing to 63 s.", "VASP, r²SCAN relaxation in a fixed cell for the elastic constants, 6 runs (28 atoms, 80 k-points, 3 steps): 4.8 to 9.1 min each on 16 vCPUs, summing to 41 min.", "Together these used 11 vCPU-hours."]}}